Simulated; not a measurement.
{"formula": "TaO2", "space_group": "P4_2/mnm", "property": "Raman spectrum", "method": {"name": "harmonic modes at Γ, from force constants by perturbation theory in r²SCAN", "program": "The DFT code, with our own scripts for the modes and their symmetries", "known_error": "In our tests on 8 metals, half of 23 measured Raman lines were met within 2.1%, but three were 13 to 15% off."}, "notes": ["Only a few kinds of bond are examined in naming a mode's motion, so it may also stretch others.", "The lines' areas aren't calculated.", "The k-points can move a metal's low modes far: in our tests a denser mesh raised one by half in one metal, and made a large imaginary one real in another.", "The values leave out spin–orbit coupling.", "The remaining notes are on the crystal's structure and ground state.", "A real form can lie above another if it is made at high pressure or temperature. DFT can also misrank two forms, as r²SCAN puts rutile above anatase, and hcp Co above bcc."], "caution": "Some of these results are doubtful; see the notes after them.", "values": {"lines_allowed_by_symmetry": 4, "strongest_line_cm-1": null, "strongest_line_percent_of_area": null, "strongest_line_efficiency_1e-9_per_cm_per_sr": null, "total_efficiency_1e-9_per_cm_per_sr": null, "lines": [{"frequency_cm-1": 116, "symmetry": "B1g", "kinetic_energy_and_motion": "O 100%"}, {"frequency_cm-1": 454, "symmetry": "Eg", "kinetic_energy_and_motion": "O 100%"}, {"frequency_cm-1": 593, "symmetry": "A1g", "kinetic_energy_and_motion": "O 100%; stretches Ta–O"}, {"frequency_cm-1": 721, "symmetry": "B2g", "kinetic_energy_and_motion": "O 100%; stretches Ta–O"}], "optical_modes_by_where_symmetry_allows_them": {"Raman": "A1g + B1g + B2g + Eg", "infrared": "A2u + 3Eu", "neither Raman nor infrared": "A2g + 2B1u"}}, "structure": {"cell": {"a": 4.964, "c": 2.852}, "sites": [["Ta", "2a", 0, 0, 0], ["O", "4f", 0.285, 0.285, 0]], "relaxed_in": "r²SCAN", "starting_structure": "a calculated one from the Materials Project"}, "ground_state": {"method": "r²SCAN", "program": "dft", "energy_above_hull_meV_per_atom": 84, "magnetic_order": "none"}, "notes_on_the_results": {"notes": ["In r²SCAN the crystal has no gap, so any laser would be in resonance.", "Its harmonic spectrum, by frozen waves, has a mode of 91i cm⁻¹ at R, so the crystal may distort at 0 K, and all of this is for the undistorted structure.", "The remaining notes are on the crystal's structure and ground state.", "Another structure of this formula, in space group I4_1/a, lies 45 meV per atom below the crystal."]}, "run_times": {"this_property": ["r²SCAN DFPT Γ-point phonons with their ground state (6 atoms, 1,176 k-points): 1.9 min on 16 vCPUs (AMD EPYC)."]}}